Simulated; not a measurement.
{"formula": "Li3Au", "space_group": "Fm-3m", "property": "surface energy and work function", "of": {"face": "(1 0 0)", "terminations": ["2 Li, with LiAu at 1.56 Å beneath it as cut", "LiAu, with 2 Li at 1.56 Å beneath it as cut"]}, "method": {"name": "r²SCAN on a slab", "program": "dft", "known_error": "In our r²SCAN tests, work functions were 0.2 eV too low on average and up to 0.7 (37 faces of 16 crystals), and five elements' mean surface energies within 21% of measurement; compounds' are untested."}, "notes": ["The surface stress is rough: in our test on one face of a metal, it went from 0.8 to 1.9 N/m with the mesh and the thickness.", "The cut breaks 30.7 Li–Au (2.71 to 3.13 Å) and 30.7 Li–Li (2.71 to 3.13 Å) bonds per nm², for the two new faces together.", "The slab's two sides differ, so its energy and stress are their means, and any pair of numbers is in the order of the terminations.", "The slab is bare and stoichiometric. A learned potential (PET-OMat) chose its cut and starting positions, from which r²SCAN relaxed it, with its middle held. A reconstruction may have been missed, and no other thickness was tried.", "The values leave out spin–orbit coupling."], "structure": {"cell": {"a": 6.257}, "sites": [["Li", "4a", 0, 0, 0], ["Li", "8c", 0.25, 0.25, 0.25], ["Au", "4b", 0.5, 0.5, 0.5]], "relaxed_in": "r²SCAN", "starting_structure": "a measured one from the Crystallography Open Database", "slab": {"atoms": 20, "thickness_A": 15.6, "surface_cell": {"a": 4.42, "b": 4.42, "gamma": 90.0}}}, "values": {"mean_surface_energy_J_per_m2": 0.69, "work_function_eV": [3.04, 3.06], "mean_tensile_surface_stress_averaged_over_directions_N_per_m": 0.7, "outer_atoms_move_out_from_slab_middle_A": [{"Li": 0.03}, {"Li": 0.31, "Au": -0.2}]}, "ground_state": {"method": "r²SCAN", "program": "dft", "energy_above_hull_meV_per_atom": 0, "magnetic_order": "none"}, "notes_on_the_results": {"notes": ["Another cut of this face gives 0.66 J/m²."]}, "run_times": {"this_property": ["The learned potential PET-OMat, first guess at the structure, which DFT may not use (4 atoms): 11 s on 4 vCPUs (AMD EPYC).", "The learned potential PET-OMat, screening and relaxations of candidate slabs, 3 runs (at most 112 atoms): from 34 s (1 face) to 2.2 min (8 faces) on 16 vCPUs, summing to 3.5 min.", "r²SCAN relaxation in a fixed cell, 5 runs (cell with vacuum): from 11 s (16 atoms, 81 k-points, 4 steps) to 30 s (40 atoms, 45 k-points, 4 steps) on 16 vCPUs (AMD EPYC), summing to 1.8 min.", "r²SCAN single point, 6 runs: from 14 s (20 atoms, 169 k-points, cell with vacuum) to 39 s (40 atoms, 91 k-points, cell with vacuum) on 16 vCPUs, summing to 2.6 min.", "r²SCAN single point, 4 runs: from 25 s (4 atoms, 3,042 k-points) to 45 s (4 atoms, 3,510 k-points) on 4 vCPUs (AMD EPYC), summing to 2.1 min.", "Together these used 2.3 vCPU-hours.", "These runs were for 5 cuts of its faces together."]}}